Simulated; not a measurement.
{"formula": "Tm8Rh5C12", "space_group": "C2/m", "property": "orbital make-up of the electronic states", "method": {"name": "r²SCAN, with Löwdin's projections of the states", "program": "our DFT code", "known_error": "In our tests on 61 crystals, our DFT code and VASP agreed within 0.05 eV on a centre and 1 point on a share nine times in ten, but another choice of orbitals often changes a share by 10 to 60% of itself, and typically moves a centre by 0.1 eV, or by 0.3 for an early metal's d and 0.7 for a metal's p."}, "notes": ["Our DFT code projects the states on free atoms' orbitals, made orthogonal by Löwdin's method, and our own script averages over energy, so counts and shares are approximate.", "A shell's centre is the mean energy of the middle 80% of its filled states, over all its element's atoms, and its marks are the means around their 10% and 90% points. Its count includes its share of the bonds, so a formally empty shell has one too.", "Energies are from the Fermi level, and states are counted down to −12 eV, or −17 for Tm 5d and C 2p. A shell may have gaps between its marks, so its centre is a mean and needn't be a level. Weight in a distant band can pull a mark far out, and the centre too.", "Densities of states are of both spins, and are converged to about 5%, except beside narrow peaks and in dips. Those at the Fermi level are averaged over about 0.1 eV, so beside a steep edge they take in its tail.", "The rest of the states lies in shells that aren't named, such as most elements' outer s, or in no orbital, as between the atoms. Most metals' empty p shells aren't projected on, so their neighbours' counts and shares take in part of that weight.", "The d shell of Tm is wide enough to take in part of the neighbours' states, so its weight in the filled states and at the Fermi level can be too high.", "The remaining notes are on the crystal's structure and ground state.", "Tm is calculated as trivalent, with its 4f electrons held in the core, so their moment and levels are left out. Its PAW file is pslibrary's, regenerated with an added f projector that was set by agreement with VASP."], "structure": {"cell": {"a": 27.651, "b": 3.46, "c": 7.265, "beta": 94.36}, "sites": [["Tm", "4i", 0.2931, 0, 0.8846], ["Tm", "4i", 0.2999, 0, 0.3922], ["Tm", "4i", 0.4119, 0, 0.1742], ["Tm", "4i", 0.453, 0, 0.7075], ["Rh", "2a", 0, 0, 0], ["Rh", "4i", 0.1104, 0, 0.492], ["Rh", "4i", 0.1159, 0, 0.1243], ["C", "4i", 0.0229, 0, 0.7528], ["C", "4i", 0.0481, 0, 0.6109], ["C", "4i", 0.1586, 0, 0.8702], ["C", "4i", 0.1685, 0, 0.3438], ["C", "4i", 0.2074, 0, 0.8677], ["C", "4i", 0.2168, 0, 0.3653]], "relaxed_in": "r²SCAN", "starting_structure": "a calculated one from the Materials Project"}, "values": {"filled_shells": {"Tm 5d": {"electrons_per_atom": 1.9, "centre_eV": -3.76, "lower_mark_eV": -10.0, "upper_mark_eV": -0.8}, "Rh 4d": {"electrons_per_atom": 8.2, "centre_eV": -2.76, "lower_mark_eV": -5.5, "upper_mark_eV": -1.2}, "C 2p": {"electrons_per_atom": 3.2, "centre_eV": -5.33, "lower_mark_eV": -10.4, "upper_mark_eV": -1.9}}, "states_at_the_fermi_level_per_eV_per_atom": 0.18, "mean_states_per_eV_per_atom_in_ranges_from_the_fermi_level": {"−1.5 to 0 eV": 0.33, "−0.3 to 0 eV": 0.22, "0 to 0.3 eV": 0.22, "0 to 1.5 eV": 0.32}, "shares_at_the_fermi_level_percent": {"Tm 5d": 32, "Rh 4d": 28, "C 2p": 27, "the rest": 13}, "states_at_the_fermi_level_per_eV_per_atom_of_its_element": {"Tm 5d": 0.18, "Rh 4d": 0.25, "C 2p": 0.1}}, "ground_state": {"method": "r²SCAN", "program": "our DFT code", "energy_above_hull_meV_per_atom": 34, "magnetic_order_without_4f_moments": "none"}, "notes_on_the_results": {"notes": ["Within 1.5 eV of the Fermi level the density of states, per eV and atom and averaged over about 0.1 eV, is highest (0.62) at the lower end of that range. Within 1.5 eV of the Fermi level it is lowest (0.18) at the Fermi level."]}, "run_times": {"this_property": ["Our DFT code, r²SCAN single point with density of states (25 atoms, 500 k-points, 3,249-point k-mesh for the density of states): 5.3 min on 16 vCPUs (AMD EPYC)."]}}